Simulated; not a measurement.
{"formula": "Ca2ZrO4", "space_group": "Pbam", "property": "barrier to an ion's migration", "of": {"ion": "O", "charge": -2, "mechanism": "vacancy", "path": "the easiest that leads in all three directions"}, "method": {"name": "r²SCAN in a supercell, on paths from nudged elastic bands in the learned potential PET-MAD", "program": "The DFT code, with UPET 0.3.1 and ASE 3.30 for the paths", "known_error": "For doubly charged ions in crystals without moments we have compared only four barriers with measurements, which plain r²SCAN missed by 0.1 to 0.3 eV, three of them too low."}, "notes": ["The barrier is the least energy, above the lowest form of one isolated vacancy, at which the hops that were found join into one network in three directions. The energy to make the vacancy, its binding to other defects, and zero-point motion are left out.", "The supercell has 56 atoms and repeats every 8.7 Å, with the crystal's lattice held. The vacancy is made by removing O²⁻, against a uniform background charge, so no polaron goes with it.", "The potential's own values come from structures that the learned potential PET-MAD relaxed and DFT didn't. The potential was trained on r²SCAN, and has no notion of charge.", "Within one search, any second potential only recalculates the energies, with no atom moved, and its figures aren't given here.", "An element's sites are numbered in the order in which the structure lists them.", "Fixed settings of the search for hops, unless a run says otherwise: BFGS relaxes the defect's forms to 0.015 eV/Å or for 150 steps, whichever comes first. A band starts with 5 to 9 images between its ends, and has springs of 1 eV/Å² and the improved tangent. FIRE moves it to 0.3 eV/Å or for 25 steps, and then, with its top image climbing and looser limits for the others, to 0.04 eV/Å or for 80 steps. A band that passes a resting place is split there. A top image that hasn't settled is then moved on its own, by BFGS. A hop is given up if its ends relax to other places, if over 0.12 eV/Å is left on its top image, or if an atom jumps over 2.2 Å between images. In a larger cell BFGS relaxes each form and saddle to 0.01 eV/Å or for 110 steps, with a saddle kept from moving along its band. Any band still running 120 minutes into the search is stopped, and so is any relaxation at 180 minutes.", "Fixed settings of DFT's correction of a hop: it takes up to 10 quasi-Newton steps, which start from the potential's force constants and move no atom over 0.2 Å. They end once the next is predicted to change the energy by under 0.02 eV, or 0.06 after the last that is allowed, and that change is added. A saddle whose first forces reach 0.15 eV/Å (rms) is also tested by a step off it.", "The remaining notes are on the crystal's structure and ground state.", "The gap in r²SCAN is typically 20 to 30% too narrow, by our tests."], "caution": "Some of these results are doubtful; see the notes after them.", "values": {"barrier_in_all_three_directions_eV": 1.28, "hops_calculated_in_DFT": [{"between": "O1 and O2", "length_Å": 2.91, "saddle_above_the_lowest_form_eV": 1.0}, {"between": "O2 and O2", "length_Å": 3.06, "direction": "in the ab plane", "saddle_above_the_lowest_form_eV": 1.01}, {"between": "O1 and O2", "length_Å": 3.15, "saddle_above_the_lowest_form_eV": 1.28}, {"between": "O1 and O1", "length_Å": 2.76, "direction": "in the ab plane", "saddle_above_the_lowest_form_eV": 1.3}, {"between": "O1 and O2", "length_Å": 3.06, "saddle_above_the_lowest_form_eV": 1.33}, {"between": "O1 and O1", "length_Å": 3.21, "direction": "in the ab plane", "saddle_above_the_lowest_form_eV": 2.26}], "energy_above_the_lowest_form_eV": {"O1": 0.0, "O2": 0.17}, "neighbours_of_the_moving_ion": {"at_the_limiting_saddle": "1 Zr at 2.23 Å and 3 Ca at 2.24 to 2.41 Å", "nearest_other_atom_there": "O at 2.62 Å", "nearest_Zr_there_had_they_not_moved": "2.44 Å", "nearest_Zr_when_it_is_on_its_lattice_site": "1 at 2.07 Å"}, "by_the_learned_potential_alone": {"barrier_in_all_three_directions_without_size_correction_eV": null, "energies_along_the_limiting_hop_without_size_correction_eV": [0.0, 0.76, 1.47, 2.02, 1.58, 0.84, 0.3], "limiting_hop_bows_by_Å": 0.4}}, "structure": {"cell": {"a": 5.716, "b": 9.854, "c": 3.289}, "sites": [["Ca", "4g", 0.0667, 0.3197, 0], ["Zr", "2b", 0, 0, 0.5], ["O", "4g", 0.2293, 0.0439, 0], ["O", "4h", 0.1389, 0.8055, 0.5]], "relaxed_in": "r²SCAN", "starting_structure": "a calculated one from the Open Quantum Materials Database"}, "ground_state": {"method": "r²SCAN", "program": "dft", "energy_above_hull_meV_per_atom": 0, "magnetic_order": "none"}, "notes_on_the_results": {"notes": ["As the potential relaxes it in this supercell, without DFT, the vacancy is lowest at O1. It is 0.30 eV higher at O2.", "The barrier isn't corrected for the strain between the defect and its periodic copies, which is often worth 0.1 eV. The potential's correction, from a cell of 224 atoms (15.1 Å), wasn't applied, since the potential is too far from r²SCAN here. By a sum over point charges, the charge's interaction with its copies makes the barrier too high by about 0.5 eV divided by the static permittivity, which wasn't calculated.", "On the potential's vacancy and saddle, r²SCAN found forces of 0.93 eV/Å (rms). Relaxing them in r²SCAN moved atoms by up to 0.31 Å. That took 4 steps for the vacancy and 4 steps for the saddle.", "The easiest path, which crosses the crystal along c, takes 1.00 eV, by a calculation that rests partly on structures which only the potential relaxed.", "The potential's own barrier has no value, since the top of a hop that may decide the barrier changes from 1.77 to 0.95 eV between supercells of 56 and 224 atoms. Taken as they stand, its energies give 2.02 eV in this supercell.", "The search follows a limited number of forms and hops, and can miss a lower path. Of 11 candidate hops, 9 were followed to a saddle.", "The remaining notes are on the crystal's structure and ground state.", "Learned potentials relaxed some other structures of this formula and put them higher, and DFT didn't calculate them, so one may still be lower."]}, "run_times": {"this_property": ["The learned potential PET-MAD, relaxations and nudged elastic bands for a vacancy's hops (55 atoms, at least 9 paths, minima and saddles relaxed again with 223 atoms): 12 min on 16 vCPUs (AMD EPYC).", "The learned potential PET-MAD, finite-difference Hessian to precondition DFT's steps, 8 runs (55 atoms): 43 to 53 s each on 4 vCPUs (AMD EPYC), summing to 6.4 min.", "r²SCAN single point, 36 runs (55 atoms, 1 k-point, charged cell): 10 to 25 s each on 4 vCPUs (AMD EPYC), summing to 8.4 min.", "Together these used 4.1 vCPU-hours."]}}